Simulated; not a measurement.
{"formula": "In3SbO7", "space_group": "Cmcm", "property": "Bader charges", "method": {"name": "r²SCAN, with Bader's analysis of the density", "program": "our DFT code", "known_error": "In our tests on over 100 crystals, our DFT code's and VASP's mean charges of an element differed by 0.01 e in the median, and by about 0.3 e at most, in perchlorates, where our DFT code's match a calculation with all the electrons."}, "notes": ["Sites are numbered by element in the order of the structure's list, and are given only where an element's atoms differ by 0.05 e or more.", "A Bader charge is not an oxidation state: in a salt it's usually smaller, and in an alloy it also counts how the atoms share the space.", "Our own script averages the atoms' charges, and gives any maximum of the density on a bond between two like atoms of a non-metal or metalloid to those atoms.", "The values leave out spin–orbit coupling.", "The remaining notes are on the crystal's structure and ground state.", "The gap of an oxide of Zn, Cd, In or tetravalent Sn in r²SCAN is often half the real one."], "structure": {"cell": {"a": 7.22, "b": 10.211, "c": 7.266}, "sites": [["In", "4a", 0, 0, 0], ["In", "8g", 0.2377, 0.2635, 0.25], ["Sb", "4b", 0, 0.5, 0], ["O", "4c", 0, 0.1399, 0.25], ["O", "4c", 0, 0.4317, 0.25], ["O", "4c", 0, 0.8709, 0.25], ["O", "16h", 0.2011, 0.3724, 0.5285]], "relaxed_in": "r²SCAN", "starting_structure": "a calculated one from the Alexandria database"}, "values": {"mean_charges_e": {"In": 2.0, "Sb": 3.11, "O": -1.3}, "charges_of_unlike_sites_e": {"O1": -1.26, "O2": -1.34, "O3": -1.27, "O4": -1.31}, "mean_basin_volumes_Å3": {"In": 12.0, "Sb": 8.7, "O": 12.7}}, "ground_state": {"method": "r²SCAN", "program": "our DFT code", "energy_above_hull_meV_per_atom": 52, "magnetic_order": "none"}, "run_times": {"this_property": ["Our DFT code, r²SCAN single point with Bader charges (22 atoms, 144 k-points): 38 s on 4 vCPUs (AMD EPYC)."]}}